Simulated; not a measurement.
{"formula": "BeS", "space_group": "F-43m", "property": "relaxed structure and ground state", "method": {"name": "PBE+D3", "program": "dft", "in_general": "The crystal is relaxed with density functional theory in a plane-wave PAW code, using PBE+D3, with spin. That is PBE, a GGA functional, with the D3(BJ) correction for dispersion forces. DFT starts from a learned potential's guess (PET-MAD or PET-OMat) where that lies near the starting structure, and from the starting structure too where the guess goes far. A few collinear magnetic orders are tried wherever a moment survives, and the relaxation keeps the starting symmetry unless such an order lowers it. All this is at 0 K, for perfectly ordered crystals, without zero-point energy, spin–orbit coupling or a Hubbard U."}, "values": {"volume_Å3_per_atom": 13.96, "density_g_per_cm3": 2.44, "formation_energy_eV_per_atom": -1.091, "band_gap_eV": 3.06, "least_direct_gap_eV": 5.62, "magnetic_order": "none"}, "structure": {"cell": {"a": 4.816}, "sites": [["Be", "4a", 0, 0, 0], ["S", "4c", 0.25, 0.25, 0.25]], "relaxed_in": "PBE+D3", "starting_structure": "a measured one from the Crystallography Open Database", "before_relaxation": {"space_group": "F-43m", "cell": {"a": 4.85}, "sites": [["Be", "4a", 0, 0, 0], ["S", "4c", 0.25, 0.25, 0.25]]}}, "measured": ["Measured at an unlisted temperature: a = 4.850 Å (Wyckoff, Crystal Structures, volume 1, 1963; COD 9008836). That cell is probably in the old kX units, and so may be 0.2% too short. The relaxed volume is 2.1% smaller."], "notes_on_the_results": {"notes": ["Relaxed BeS: space group F-43m, 2 atoms in the primitive cell, 13.96 Å³ per atom, 2.44 g/cm³", "Neighbours: Be has 4 S at 2.09 Å [BeS₄ tetrahedron]. S has 4 Be at 2.09 Å. The shortest Be–Be distance is 3.41 Å.", "Formation energy: −1.091 eV per atom, from hcp Be (space group P6_3/mmc) and orthorhombic S₈ (space group Fddd).", "Magnetism: no moments survive from a start with parallel spins.", "Band gap (PBE+D3): 3.06 eV, indirect, from Γ to X. The least direct gap is 5.62 eV, at a point near k = (0.06, 0.02, 0). Here k is in the reciprocal axes of the conventional cell."]}, "run_times": {"this_calculation": ["PBE+D3 single point, 2 runs (2 atoms): 1 s (7×7×7 k-mesh, spin-polarised) and 1 s (11×11×11 k-mesh) on 4 vCPUs (AMD EPYC).", "PBE+D3 relaxation (2 atoms, 7×7×7 k-mesh, 5 steps): 1 s on 4 vCPUs (AMD EPYC).", "PBE+D3 single point with band energies, 3 runs (2 atoms, 7×7×7 k-mesh): from 1 s (bands at 73 k-points) to 2 s (bands at 6 k-points) on 4 vCPUs, summing to 4 s.", "s-dftd3, D3 dispersion energies at several volumes (2 atoms): 2 s on 4 vCPUs (Intel Xeon).", "Together these used 36 vCPU-seconds."]}}